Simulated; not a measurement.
{"formula": "Tl2InPuS4", "space_group": "P2/m", "property": "relaxed structure and formation energy", "method": {"name": "r²SCAN+rVV10", "program": "dft", "known_error": "On compounds of Pa to Cm in our tests, with or without rVV10, it missed over 50 measured formation enthalpies by 0.07 to 0.08 eV per atom and 147 volumes by 2.2% on average."}, "notes": ["A learned potential took the relaxation's first steps, and DFT finished it. No distortion of lower symmetry was looked for, except any that an order of spins or orbitals brings, so the crystal may be unstable against one.", "The values with spin–orbit coupling rest on a further run, with no atom moved and the spins started along c. All the others leave it out. With Pa to Cm we haven't tested the coupling's effect on the formation energy against measurement, and it can differ much between functionals and between programs.", "The hull is built from a list of measured and predicted phases of these elements, in the same method. Most of those were relaxed by a learned potential and then loosely by DFT, which in a few left the potential's cell as it was.", "In our tests the cohesive energies of Th to Cm missed by up to 1 eV per atom.", "Without spin–orbit coupling, which lowers free atoms of Tl, Pb, Bi and Po, the cohesive energy is too high.", "The density takes Pu's mass number as 244.", "A label such as Tl1 counts that element's sites, in the structure's order.", "Our list of phases has no other structure of this formula, so none was compared.", "A partly filled 5f shell has several states in r²SCAN, and a calculation can end in one that is up to 0.1 eV per atom above the lowest, with another gap and another ranking of the magnetic orders.", "The moments on plutonium are the spins alone, without the orbital moment, which opposes the spin and is usually as large or larger. The real moments on plutonium, and their order, may be quite different, or they may vanish. With five 5f electrons plutonium's real moment is about 1 μB at most, and with six it is zero, so a larger spin here doesn't mean a larger real moment.", "Plutonium has no stable isotope, so this crystal is radioactive.", "r²SCAN+rVV10 can give a metal moments that are too large, or that the real one lacks, and can choose the wrong order."], "caution": "Some of these results are doubtful; see the notes after them.", "structure": {"cell": {"a": 6.881, "b": 3.979, "c": 7.802, "beta": 107.44}, "sites": [["Tl", "1a", 0, 0, 0], ["Tl", "1e", 0.5, 0.5, 0], ["In", "1f", 0, 0.5, 0.5], ["Pu", "1g", 0.5, 0, 0.5], ["S", "2m", 0.2189, 0, 0.6955], ["S", "2n", 0.2567, 0.5, 0.2968]], "relaxed_in": "r²SCAN+rVV10", "before_relaxation": {"source": "a calculated one from the Alexandria database", "space_group": "P2/m", "cell": {"a": 7.019, "b": 3.992, "c": 7.831, "beta": 107.47}, "sites": [["Tl", "1a", 0, 0, 0], ["Tl", "1e", 0.5, 0.5, 0], ["In", "1f", 0, 0.5, 0.5], ["Pu", "1g", 0.5, 0, 0.5], ["S", "2m", 0.2218, 0, 0.6932], ["S", "2n", 0.2666, 0.5, 0.3019]]}}, "values": {"formation_energy_eV_per_atom": -1.071, "energy_above_hull_meV_per_atom": 43, "cohesive_energy_eV_per_atom": 3.99, "band_gap_eV": 0.0, "states_at_fermi_level_per_eV_per_atom": null, "unenhanced_sommerfeld_coefficient_mJ_per_K2_per_mol_of_atoms": null, "density_g_per_cm3": 7.3, "volume_Å3_per_atom": 25.48, "magnetic_order": "antiferromagnetic", "kind_of_order_is_decided_in_this_method": false, "net_moment_μB_per_formula_unit": 0.0, "formation_energy_with_spin_orbit_eV_per_atom": -1.027, "band_gap_with_spin_orbit_eV": 0.0, "states_at_fermi_level_with_spin_orbit_per_eV_per_atom": null, "dimensions_of_bonding": 3, "is_polar": false, "nearest_neighbours_Å": {"In–S": 2.68, "Pu–S": 2.77, "Tl–S": 3.16}, "neighbours": {"Tl1": "6 S (4 at 3.16 and 2 at 3.17 Å) [TlS₆ octahedron, angles 75 to 105°]", "Tl2": "6 S (2 at 3.24 and 4 at 3.25 Å) [TlS₆ octahedron, angles 75 to 105°]", "In": "6 S (4 at 2.68 and 2 at 2.70 Å) [InS₆ octahedron, angles 84 to 96°]", "Pu": "6 S (4 at 2.77 and 2 at 2.80 Å) [PuS₆ octahedron, angles 85 to 95°]", "S1": "2 In at 2.68 Å, 1 Pu at 2.80 Å and 3 Tl (1 at 3.17 and 2 at 3.25 Å)", "S2": "1 In at 2.70 Å, 2 Pu at 2.77 Å and 3 Tl (2 at 3.16 and 1 at 3.24 Å)"}, "shortest_distances_of_other_pairs_Å": {"Tl–Tl": 3.97, "In–Pu": 3.97, "In–In": 3.98, "Pu–Pu": 3.98}, "lowest_mixture_of_other_formulas": [{"formula": "TlInS2", "space_group": "P6_3/mmc", "share_of_atoms": 0.5, "formation_energy_eV_per_atom": -0.714, "structure_is_from": "the Materials Project"}, {"formula": "TlPuS2", "space_group": "R-3m", "share_of_atoms": 0.5, "formation_energy_eV_per_atom": -1.515, "structure_is_from": "Alexandria"}], "energy_above_that_mixture_meV_per_atom": 43}, "notes_on_the_results": {"notes": ["Through its 6 S, Tl1 shares edges with 6 Tl, 4 In and 2 Pu, and corners with 6 Pu. Through its 6 S, Tl2 shares edges with 6 Tl, 2 In and 4 Pu, and corners with 6 In. Through its 6 S, In shares edges with 6 Tl, 2 In and 4 Pu, and corners with 6 Tl. Through its 6 S, Pu shares edges with 6 Tl, 4 In and 2 Pu, and corners with 6 Tl.", "The formation energy is relative to hcp Tl, fcc In, distorted δ-Pu (not its usual form, antiferromagnetic in r²SCAN+rVV10, unlike the real metal) and orthorhombic S₈.", "The magnetic order is undecided, since the lowest states are too close to rank with confidence.", "It has no gap, as the valence and conduction bands overlap, by at least 0.16 eV. r²SCAN puts the filled 5f levels of plutonium too high and the empty ones too low, which can close a gap.", "With spin–orbit coupling it has no gap, as the valence and conduction bands overlap by at least 0.06 eV. Without it there is none, as they overlap by at least 0.16 eV. The two overlaps come from different k-points, so a change in them needn't all be the coupling's.", "Its bands, in r²SCAN+rVV10, touch or overlap only slightly, and that functional can close a real gap.", "No value is given for the states at the Fermi level or the Sommerfeld coefficient, since the states vary too steeply with energy there for an average to describe them."]}, "run_times": {"relaxation_and_ground_state": ["The learned potential PET-OMat, first guess at the structure, which DFT may not use (8 atoms): 9 s on 4 vCPUs (AMD EPYC).", "r²SCAN+rVV10 single point (8 atoms, 50 k-points, spin-polarised): 78 s on 4 vCPUs (Intel Xeon).", "r²SCAN+rVV10 single point, 12 runs (spin-polarised, light settings): from 18 s (16 atoms, 105 k-points) to 47 s (16 atoms, 120 k-points) on 16 vCPUs (Intel Xeon), summing to 7.2 min.", "r²SCAN+rVV10 relaxation, 4 runs (spin-polarised): from 2.7 min (8 atoms, 462 k-points, 4 steps) to 5.1 min (16 atoms, 240 k-points, 2 steps) on 16 vCPUs (Intel Xeon), summing to 16 min.", "r²SCAN+rVV10 single point with band energies, 3 runs (16 atoms, 240 k-points, spin-polarised): from 2.7 min (bands at 17 k-points) to 3.5 min (bands at 38 k-points) on 16 vCPUs (Intel Xeon), summing to 9.2 min.", "r²SCAN+rVV10 single point with density of states (16 atoms, 70 k-points, 560-point k-mesh for the density of states, spin-polarised): 3.0 min on 16 vCPUs (Intel Xeon).", "r²SCAN+rVV10+SOC single point with density of states (16 atoms, 70 k-points, 560-point k-mesh for the density of states): 28 min on 16 vCPUs (Intel Xeon).", "r²SCAN+rVV10+SOC single point with band energies (16 atoms, 70 k-points, bands at 11 k-points): 11 min on 16 vCPUs (Intel Xeon).", "Together these used 20 vCPU-hours."]}}